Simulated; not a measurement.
{"formula": "C9H9N3O2", "space_group": "P-1", "property": "band gap", "method": {"name": "HSE06, without phonons or spin–orbit coupling, but for the values that name the coupling", "program": "dft", "known_error": ""}, "notes": ["HSE06's band edges were sought on its k-mesh, at points where the ground state's bands lie at or near their edges, and where its own levels pointed to a narrower gap. So a place that symmetry doesn't fix is usually taken from those bands, and is only rough.", "Coordinates of k are in the reciprocal axes of the conventional cell."], "values": {"band_gap_eV": 2.3, "gap_type": "indirect", "valence_top_at": "near k = (−0.1, 0.2, 0.4)", "conduction_bottom_at": "near k = (0.3, 0.32, −0.22)", "least_direct_gap_eV": 2.33, "least_direct_gap_at": "near k = (0.06, −0.2, 0.47)", "band_gap_with_spin_orbit_eV": 2.3}, "structure": {"cell": {"a": 6.419, "b": 6.853, "c": 10.578, "alpha": 76.56, "beta": 75.38, "gamma": 66.4}, "sites": [["C", "2i", 0.0055, 0.2686, 0.2724], ["C", "2i", 0.0429, 0.761, 0.3306], ["C", "2i", 0.0523, 0.7349, 0.591], ["C", "2i", 0.1418, 0.6925, 0.8249], ["C", "2i", 0.1582, 0.2276, 0.4497], ["C", "2i", 0.1641, 0.2133, 0.5829], ["C", "2i", 0.2534, 0.7257, 0.3684], ["C", "2i", 0.2577, 0.7143, 0.4988], ["C", "2i", 0.375, 0.2261, 0.1112], ["H", "2i", 0.0619, 0.8026, 0.898], ["H", "2i", 0.3045, 0.71, 0.7726], ["H", "2i", 0.1803, 0.529, 0.8794], ["H", "2i", 0.3213, 0.1779, 0.6181], ["H", "2i", 0.2931, 0.1881, 0.0467], ["H", "2i", 0.4063, 0.7097, 0.2931], ["H", "2i", 0.4145, 0.6907, 0.5311], ["H", "2i", 0.3928, 0.3819, 0.0719], ["H", "2i", 0.4551, 0.8969, 0.8817], ["O", "2i", 0.1338, 0.2077, 0.8425], ["O", "2i", 0.2235, 0.7674, 0.1126], ["N", "2i", 0.044, 0.774, 0.1919], ["N", "2i", 0.2344, 0.2338, 0.2422], ["N", "2i", 0.3342, 0.2079, 0.3456]], "relaxed_in": "r²SCAN+rVV10", "starting_structure": "a measured one from the Crystallography Open Database"}, "ground_state": {"method": "r²SCAN+rVV10", "program": "dft", "energy_above_hull_meV_per_atom": 352, "band_gap_eV": 1.6, "magnetic_order": "none"}, "notes_on_the_results": {"notes": ["Spin–orbit coupling doesn't change the gap in r²SCAN on this structure, and so is taken not to change HSE06's.", "The remaining notes are on the crystal's structure and ground state.", "Its volume ends 8% smaller than in the measured structure from which it began. The calculation leaves out thermal and zero-point expansion."]}, "run_times": {"this_property": ["HSE06 single point with band energies (46 atoms, 24 k-points, bands at 7 k-points): 24 s on 16 vCPUs (AMD EPYC).", "r²SCAN single point, 2 runs (46 atoms): 6 s (24 k-points) and 23 s (108 k-points) on 16 vCPUs (AMD EPYC).", "r²SCAN single point with band energies, 2 runs (46 atoms, 24 k-points): 17 s (bands at 115 k-points) and 18 s (bands at 61 k-points) on 16 vCPUs.", "r²SCAN+SOC single point with band energies (46 atoms, 24 k-points, with a search for the band edges over many further k-points): 35 s on 16 vCPUs (Intel Xeon).", "Together these used 33 vCPU-minutes.", "Of these, the runs added for a study of the band edges with spin–orbit coupling (methods run: r²SCAN, r²SCAN+SOC) used 26 vCPU-minutes.", "A calculation may also rest on runs that weren't added for it."]}}